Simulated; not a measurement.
{"formula": "LiNb3O8", "space_group": "P2_1/c", "property": "vacancy", "of": {"defect": "Li vacancy", "charge": 0}, "method": {"name": "r²SCAN supercell, relaxed in a fixed cell", "program": "dft", "known_error": "In 25 pure metals the vacancy's energy was 0.3 eV from the measured one on average and up to 1.1 eV off, and five vacancies other than O's in compounds with a gap were 0.2 to 1.1 eV too low; no alloy or metallic compound was checked, and of magnetic compounds only two oxides, whose O vacancies were 0.3 and 0.9 eV too high."}, "notes": ["It is in a supercell of 96 atoms that repeats every 9.0 Å.", "In the compound the chemical potential of Li is at most its element's, and wherever it is lower, the vacancy costs less by as much.", "Only the neutral defect was calculated, though in a crystal with a gap a charged one may cost less.", "The remaining notes are on the crystal's structure and ground state.", "In a wide-gap oxide of Ti, V, Nb, Ta, Mo or W, the gap in r²SCAN is typically 0 to 15% below the measured edge of absorption, by our tests."], "caution": "Some of these results are doubtful; see the notes after them.", "values": {"formation_energy_with_its_atom_put_in_its_element_eV": 5.82, "the_same_with_no_atom_moved_eV": 6.37, "element_as": "bcc Li (space group Im-3m)", "change_of_net_moment_muB": 1.0}, "structure": {"cell": {"a": 7.492, "b": 5.025, "c": 15.329, "beta": 107.31}, "sites": [["Li", "4e", 0.2393, 0.2425, 0.0793], ["Nb", "4e", 0.0189, 0.7416, 0.1649], ["Nb", "4e", 0.2516, 0.7452, 0.4258], ["Nb", "4e", 0.4912, 0.2333, 0.3314], ["O", "4e", 0.0003, 0.0625, 0.0986], ["O", "4e", 0.0851, 0.584, 0.7837], ["O", "4e", 0.1479, 0.0667, 0.451], ["O", "4e", 0.2364, 0.5973, 0.155], ["O", "4e", 0.279, 0.0813, 0.8451], ["O", "4e", 0.3527, 0.6031, 0.5395], ["O", "4e", 0.4143, 0.0678, 0.2177], ["O", "4e", 0.4613, 0.578, 0.8994]], "relaxed_in": "r²SCAN", "starting_structure": "a measured one from the Crystallography Open Database"}, "ground_state": {"method": "r²SCAN", "program": "dft", "energy_above_hull_meV_per_atom": 0, "magnetic_order": "none"}, "notes_on_the_results": {"notes": ["Relaxing moves the nearest atoms: 6 O by 0.03 to 0.24 Å outwards.", "The crystal's gap in r²SCAN is 3.60 eV, and the vacancy leaves 1.0 empty states in it, about 1.1 eV above the valence band.", "Many real oxides, nitrides and halides trap a hole on one or two anions beside a cation's vacancy, and a functional without exact exchange tends to spread it. So such a vacancy's empty levels may lie much deeper in the gap, and nothing here shows that it is a shallow acceptor.", "A learned potential (PET-OMat) gave DFT its first guess, and found no other low minimum by pushing the atoms around this vacancy."]}, "run_times": {"this_property": ["The learned potential PET-OMat, relaxations of a supercell with a vacancy (95 atoms, 1 defect position): 2.1 min on 16 vCPUs (AMD EPYC).", "r²SCAN relaxation in a fixed cell, 3 runs (9 k-points): from 48 s (95 atoms, 5 steps) to 6.4 min (95 atoms, spin-polarised, 18 steps) on 16 vCPUs (AMD EPYC), summing to 8.3 min.", "r²SCAN single point, 6 runs: from 13 s (48 atoms, 36 k-points) to 1.9 min (95 atoms, 18 k-points, spin-polarised) on 16 vCPUs (AMD EPYC), summing to 6.7 min.", "r²SCAN single point (48 atoms, 18 k-points): 31 s on 4 vCPUs (AMD EPYC).", "Together these used 4.6 vCPU-hours.", "Its runs, timed or not, include those on the perfect crystal, but not any shared ones behind its element's energy."]}}